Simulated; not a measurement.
{"formula": "PdSn2", "space_group": "I4_1/acd", "property": "a calculation that gave no result", "of": "relaxed structure and ground state", "method": {"name": "SCAN", "program": "VASP 6.6.1", "in_general": "The crystal is relaxed with density functional theory in VASP, a plane-wave PAW code, using SCAN, a meta-GGA functional, with spin. DFT starts from a learned potential's guess (PET-MAD or PET-OMat) where that lies near the starting structure, and from the starting structure too where the guess goes far. A few collinear magnetic orders are tried wherever a moment survives, and the relaxation keeps the starting symmetry unless such an order lowers it. All this is at 0 K, for perfectly ordered crystals, without zero-point energy, spin–orbit coupling, a Hubbard U or long-range dispersion forces. VASP gives the energies, forces and stresses, and our own optimiser moves the atoms and the cell, with the stress corrected for the finite cutoff."}, "notes": ["Its times may leave out other runs that it had begun."], "structure": {"relaxed_in": null, "starting_structure": "a measured one from the Crystallography Open Database", "before_relaxation": {"space_group": "I4_1/acd", "origin_choice": 2, "cell": {"a": 6.491, "c": 24.353}, "sites": [["Pd", "16d", 0, 0.25, 0.3167], ["Sn", "16e", 0.2474, 0, 0.25], ["Sn", "16f", 0.1578, 0.4078, 0.125]]}}, "notes_on_the_results": {"notes": ["It was stopped before it finished."]}, "run_times": {"this_calculation": ["The learned potential PET-MAD, first guess at the structure, which DFT may not use (24 atoms): 11 s on 4 vCPUs (AMD EPYC).", "VASP, SCAN single point (24 atoms, 9 k-points, spin-polarised, light settings): 19 min on 4 vCPUs (AMD EPYC).", "VASP, SCAN single point, 3 runs (24 atoms): from 23 min (75 k-points, light settings) to 37 min (100 k-points) on 16 vCPUs (AMD EPYC), summing to 96 min.", "The learned potential PET-OMat, finite-difference Hessian to precondition DFT's relaxation, 2 runs (24 atoms): 8 to 10 s each on 4 vCPUs.", "VASP, SCAN relaxation (24 atoms, 75 k-points, 5 steps): 4.8 h on 16 vCPUs (AMD EPYC).", "VASP, SCAN relaxation, unfinished (24 atoms, 100 k-points): 6.0 h on 16 vCPUs (AMD EPYC).", "Together these used 199 vCPU-hours."]}}